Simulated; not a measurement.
{"formula": "In2Sn2Te5", "space_group": "C2/m", "property": "electronic permittivity and Born charges", "method": {"name": "HSE06 perturbation theory, with the ions held, on the structure from r²SCAN+rVV10", "program": "dft", "known_error": "In our tests of HSE06 on 19 crystals without moments, the electronic permittivity was typically 2% from the measured one, and at worst 35% too low."}, "notes": ["The structure's stability wasn't tested in HSE06.", "The values leave out spin–orbit coupling."], "caution": "Some of these results are doubtful; see the notes after them.", "values": {"electronic_permittivity": null, "refractive_index": null, "principal_refractive_indices": null, "birefringence": null, "reflectance_below_the_gap": null, "electronic_polarisability_Å3_per_formula_unit": null, "electronic_permittivity_tensor": null, "born_charges_e": null}, "structure": {"cell": {"a": 15.241, "b": 4.433, "c": 11.533, "beta": 123.96}, "sites": [["In", "4i", 0.217, 0, 0.6023], ["Sn", "4i", 0.4007, 0, 0.0739], ["Te", "2a", 0, 0, 0], ["Te", "4i", 0.1829, 0, 0.812], ["Te", "4i", 0.3965, 0, 0.5833]], "relaxed_in": "r²SCAN+rVV10", "starting_structure": "a calculated one from the Alexandria database"}, "ground_state": {"method": "r²SCAN+rVV10", "program": "dft", "energy_above_hull_meV_per_atom": 98, "magnetic_order": "none"}, "notes_on_the_results": {"notes": ["The numbers that follow are only as calculated, and are too unsure to count as results. The response to a field didn't converge with the k-points of our usual mesh, and no finer one was run.", "Electronic permittivity ε∞, with the ions held: 17.29 along b, and from 10.70 to 17.80 in the plane of a and c, with a mean of 15.26. Well below the gap and above the vibrations, the mean gives a refractive index of 3.907, and the birefringence is 0.948.", "Born charges in e, as means over directions: In +2.81 (principal values +1.32, +2.16 and +4.95), Sn +4.68 (principal values +3.03, +5.47 and +5.54), Te1 −4.66 (principal values −7.87, −5.28 and −0.83), Te2 −2.82 (principal values −4.18, −3.29 and −0.99), Te3 −2.34 (principal values −3.08, −2.70 and −1.25).", "Where the gap without exact exchange is narrow or closed, as it is here, HSE06's electronic permittivity can be far off.", "The remaining notes are on the crystal's structure and ground state.", "In r²SCAN+rVV10, a gap as narrow as this crystal's is often half the real one, or less."]}, "run_times": {"this_property": ["HSE06 single point (9 atoms, 30 k-points): 35 s on 16 vCPUs (Intel Xeon).", "HSE06 DFPT permittivity and Born charges with their ground state (9 atoms, 30 k-points): 12 min on 32 vCPUs (AMD EPYC).", "Together these used 6.7 vCPU-hours."]}}